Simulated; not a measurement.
{"material": "amorphous Zr₀.₇Nb₀.₃O₂.₁₅ on SiGe₃", "family": "amorphous insulators on silicon, germanium and other cubic channels", "design": {"channel": "SiGe3", "host": "Zr", "guest": "Nb", "share": 0.3, "nitrogen": 0}, "what": "one periodic stack of amorphous Zr₀.₇Nb₀.₃O₂.₁₅ and SiGe₃(001), with two interfaces", "formula": "Nb12Zr28Ge64O102Si24", "method": "A stack is periodic, with two abrupt interfaces on SiGe₃(001), and has no native oxide, interlayer, hydrogen or fixed charge. The insulator has just enough extra anions to take the electrons of the faces' cut bonds. The channel is an unstrained, ordered cell of eight atoms, and not a random alloy. The insulator was melted and quenched between the faces by the learned potential PET-MAD, with every mass set to 25 u, under restraints that keep the channel whole, its back bonds free of anions, the anions apart and the film unpolarised. Then r²SCAN relaxed it for up to about eight steps at one k-point, with the channel's inner planes held, and lined up the two sides by the potentials at their atoms. The insulator's edges are medians over 6 cells of the glass alone, which PET-MAD quenched and r²SCAN relaxed. They are from PBE0 with 1/ε∞ of exact exchange, in one snapshot of PET-MAD's zero-point and 300 K vibrations. The channel's edges are HSE06's at r²SCAN's lattice, with the valence edge raised as spin–orbit coupling raises r²SCAN's. The code is our DFT code, but for the channel's lattice and spin–orbit shift and the glass's ε∞, which are VASP's.", "check_against_measurements": {"summary": "This method failed its check, against internal photoemission from one group on 12 channels and photoemission from seven groups on silicon. Between channels, a change in the insulator's conduction edge over the channel's valence edge was 0.68 eV off (root mean square), where 0.5 was allowed and predicting no change gives 0.70. A change of insulator was 0.69 eV off for electrons, against 0.64, and 0.87 for holes, against 0.92. Without silica, both were about twice as far off as predicting no change. Against internal photoemission, the conduction edges of insulators other than silica lay 0.5 eV too low on silicon, on average, and 0.5 eV too high on germanium. Barriers for holes were 0.7 eV too high on average, and Al₂O₃'s and HfO₂'s on silicon 0.9 to 2.3 eV too high. Nine of the alloy channels weren't compared, SiGe among them. The channel's gap, which the barrier for electrons subtracts, is unchecked, as are the density, the permittivity and the bonds.", "properties": {}}, "caveats": ["The potential feels no long-range field, and it sets where the ions near the interface end up, and so the interface's dipole. Melting eight pairs again in r²SCAN moved their mean barriers by up to 0.7 eV, and the standard errors leave that out.", "A stack has a gap if r²SCAN gives it over 0.3 eV at its one k-point. The others are averaged in, and the mean is unsound if they are the majority.", "By our own rule, a cell is partly crystallised if its cations' strongest Bragg peak is over half a perfect crystal's. Glassy ones have 0.15 to 0.4 of it, and some lie between.", "The hybrid's gaps of these glasses can miss those of real films by about 2 eV either way. Silica's is 9.9 eV against a measured 8.9 (Afanas'ev and Stesmans, 2000)."], "this_stack": {"electron_barrier_ev": 1.725, "hole_barrier_ev": 2.511, "r2scan_gap_at_one_k_point_ev": 0.789}, "mean_of_all_stacks": {"electron_barrier_ev": 1.269, "hole_barrier_ev": 2.968, "percent_with_a_gap": 100.0}, "partly_crystallised": false, "strongest_bragg_peak_of_the_cations": 0.218, "mean_atom_of_the_channel_faces": {"bonds_to_insulator_anions": 1.938, "bonds_to_insulator_cations": 0.0, "bonds_along_the_face": 0.0, "share_with_under_four_bonds": 0.062}, "largest_force_left_ev_angstrom": 0.316, "quench_ps": 13.8, "structure_from_learned_potential": {"lattice_angstrom": [[11.229, 0.0, 0.0], [0.0, 11.229, 0.0], [0.0, 0.0, 33.89]], "sites_fractional": [["Ge", 0.9717, 0.0109, 0.4179], ["Ge", 0.2788, 0.2749, 0.412], ["Ge", 0.0234, 0.4928, 0.4215], ["Ge", 0.2114, 0.7348, 0.4182], ["Ge", 0.5335, 0.0269, 0.4154], ["Ge", 0.7425, 0.2528, 0.4056], ["Ge", 0.4873, 0.4935, 0.4063], ["Ge", 0.7706, 0.7764, 0.4211], ["Ge", 0.3768, 0.119, 0.3739], ["Ge", 0.3597, 0.6345, 0.373], ["Ge", 0.8723, 0.1267, 0.3673], ["Ge", 0.8747, 0.6145, 0.3799], ["Si", 0.134, 0.3807, 0.3719], ["Si", 0.117, 0.888, 0.3775], ["Si", 0.6254, 0.3848, 0.3665], ["Si", 0.6345, 0.8783, 0.374], ["Si", 0.2471, 0.9969, 0.334], ["Si", 0.2498, 0.503, 0.3306], ["Si", 0.7479, 0.9984, 0.3302], ["Si", 0.7549, 0.5051, 0.3315], ["Ge", 0.0067, 0.2555, 0.3318], ["Ge", 0.9991, 0.751, 0.3358], ["Ge", 0.4993, 0.2492, 0.3312], ["Ge", 0.501, 0.7552, 0.3341], ["Ge", 0.1264, 0.1236, 0.2899], ["Ge", 0.3736, 0.3764, 0.2899], ["Ge", 0.1264, 0.6236, 0.2899], ["Ge", 0.3736, 0.8764, 0.2899], ["Ge", 0.6264, 0.1236, 0.2899], ["Ge", 0.8736, 0.3764, 0.2899], ["Ge", 0.6264, 0.6236, 0.2899], ["Ge", 0.8736, 0.8764, 0.2899], ["Ge", 0.0014, 0.9986, 0.2476], ["Ge", 0.2486, 0.2514, 0.2476], ["Ge", 0.0014, 0.4986, 0.2476], ["Ge", 0.2486, 0.7514, 0.2476], ["Ge", 0.5014, 0.9986, 0.2476], ["Ge", 0.7486, 0.2514, 0.2476], ["Ge", 0.5014, 0.4986, 0.2476], ["Ge", 0.7486, 0.7514, 0.2476], ["Ge", 0.3736, 0.1236, 0.2062], ["Ge", 0.3736, 0.6236, 0.2062], ["Ge", 0.8736, 0.1236, 0.2062], ["Ge", 0.8736, 0.6236, 0.2062], ["Si", 0.1264, 0.3764, 0.2062], ["Si", 0.1264, 0.8764, 0.2062], ["Si", 0.6264, 0.3764, 0.2062], ["Si", 0.6264, 0.8764, 0.2062], ["Si", 0.2486, 0.9986, 0.1657], ["Si", 0.2486, 0.4986, 0.1657], ["Si", 0.7486, 0.9986, 0.1657], ["Si", 0.7486, 0.4986, 0.1657], ["Ge", 0.0014, 0.2514, 0.1657], ["Ge", 0.0014, 0.7514, 0.1657], ["Ge", 0.5014, 0.2514, 0.1657], ["Ge", 0.5014, 0.7514, 0.1657], ["Ge", 0.1264, 0.1236, 0.1243], ["Ge", 0.3736, 0.3764, 0.1243], ["Ge", 0.1264, 0.6236, 0.1243], ["Ge", 0.3736, 0.8764, 0.1243], ["Ge", 0.6264, 0.1236, 0.1243], ["Ge", 0.8736, 0.3764, 0.1243], ["Ge", 0.6264, 0.6236, 0.1243], ["Ge", 0.8736, 0.8764, 0.1243], ["Ge", 0.0034, 0.9973, 0.079], ["Ge", 0.2456, 0.2556, 0.0837], ["Ge", 0.0028, 0.4999, 0.0812], ["Ge", 0.2502, 0.7493, 0.0779], ["Ge", 0.5054, 0.9932, 0.0815], ["Ge", 0.754, 0.2466, 0.0809], ["Ge", 0.4986, 0.5002, 0.0812], ["Ge", 0.7457, 0.7553, 0.0832], ["Ge", 0.363, 0.1139, 0.0472], ["Ge", 0.3706, 0.614, 0.0348], ["Ge", 0.8746, 0.1226, 0.0357], ["Ge", 0.8617, 0.6201, 0.0445], ["Si", 0.14, 0.3883, 0.0401], ["Si", 0.1287, 0.8744, 0.0347], ["Si", 0.6304, 0.3759, 0.0431], ["Si", 0.634, 0.8774, 0.0379], ["Si", 0.2287, 0.0342, 0.9989], ["Si", 0.2877, 0.4574, 0.9904], ["Si", 0.7808, 0.9681, 0.9948], ["Si", 0.7295, 0.5119, 0.0017], ["Ge", 0.0243, 0.2543, 0.0015], ["Ge", 0.9773, 0.7476, 0.0016], ["Ge", 0.4885, 0.2483, 0.0113], ["Ge", 0.5259, 0.7272, 0.9996], ["O", 0.4847, 0.2669, 0.8953], ["O", 0.8232, 0.2705, 0.6838], ["O", 0.1259, 0.7929, 0.6744], ["O", 0.9939, 0.1147, 0.4551], ["O", 0.7873, 0.7711, 0.6126], ["O", 0.1908, 0.9978, 0.6557], ["Zr", 0.9509, 0.2014, 0.7267], ["Nb", 0.1166, 0.9464, 0.7031], ["Zr", 0.0386, 0.5123, 0.8407], ["O", 0.7538, 0.6113, 0.9092], ["O", 0.2991, 0.3507, 0.7501], ["O", 0.8471, 0.3637, 0.6178], ["O", 0.5669, 0.3041, 0.4929], ["Zr", 0.1858, 0.8625, 0.6146], ["O", 0.1078, 0.5975, 0.7246], ["O", 0.3724, 0.3734, 0.8312], ["O", 0.8825, 0.5656, 0.5734], ["Zr", 0.8204, 0.9207, 0.7559], ["O", 0.5191, 0.1608, 0.9679], ["Nb", 0.3673, 0.2598, 0.7929], ["O", 0.2622, 0.4803, 0.9448], ["O", 0.4412, 0.8973, 0.8153], ["Nb", 0.6027, 0.8552, 0.8211], ["O", 0.0341, 0.7094, 0.522], ["O", 0.6201, 0.6766, 0.695], ["Zr", 0.5979, 0.151, 0.8601], ["O", 0.5849, 0.3388, 0.5792], ["O", 0.3604, 0.4962, 0.6029], ["O", 0.3091, 0.5201, 0.6953], ["O", 0.0162, 0.1798, 0.8561], ["O", 0.2537, 0.7573, 0.5607], ["O", 0.2943, 0.715, 0.6317], ["O", 0.6268, 0.4304, 0.7012], ["O", 0.8775, 0.8645, 0.9853], ["O", 0.9908, 0.3686, 0.7332], ["O", 0.8731, 0.3527, 0.5396], ["Nb", 0.3779, 0.6506, 0.5829], ["O", 0.5026, 0.1535, 0.8107], ["Nb", 0.1335, 0.1569, 0.5732], ["O", 0.306, 0.0212, 0.9585], ["O", 0.0296, 0.4048, 0.4653], ["O", 0.9925, 0.1061, 0.6766], ["Zr", 0.5073, 0.4707, 0.5028], ["O", 0.0952, 0.6321, 0.4321], ["Zr", 0.9089, 0.1897, 0.6326], ["O", 0.9826, 0.6474, 0.8754], ["O", 0.6902, 0.5284, 0.627], ["O", 0.3879, 0.602, 0.5293], ["O", 0.405, 0.3662, 0.4215], ["O", 0.2515, 0.1503, 0.807], ["Zr", 0.6475, 0.7165, 0.636], ["O", 0.2352, 0.2534, 0.4609], ["O", 0.5686, 0.8906, 0.6434], ["O", 0.0242, 0.3346, 0.9559], ["O", 0.1738, 0.9991, 0.5726], ["O", 0.0849, 0.5325, 0.6282], ["Zr", 0.6112, 0.1383, 0.4952], ["O", 0.8722, 0.5308, 0.6911], ["O", 0.5957, 0.1007, 0.7008], ["Nb", 0.6685, 0.9965, 0.6662], ["Zr", 0.926, 0.2578, 0.4894], ["O", 0.9821, 0.1137, 0.9282], ["Nb", 0.8705, 0.2773, 0.8327], ["O", 0.8969, 0.4297, 0.8103], ["O", 0.6471, 0.1409, 0.4273], ["O", 0.2547, 0.5094, 0.4743], ["Nb", 0.8533, 0.0474, 0.9067], ["O", 0.6134, 0.0662, 0.5479], ["O", 0.4699, 0.5283, 0.8981], ["Zr", 0.0803, 0.076, 0.8056], ["Zr", 0.9479, 0.8011, 0.833], ["O", 0.1405, 0.9009, 0.8238], ["Zr", 0.4186, 0.33, 0.5973], ["Nb", 0.4039, 0.134, 0.9279], ["Zr", 0.0128, 0.4435, 0.5836], ["O", 0.0293, 0.8125, 0.6016], ["O", 0.9039, 0.9109, 0.8823], ["O", 0.1362, 0.4821, 0.5415], ["Nb", 0.6141, 0.609, 0.7443], ["O", 0.0919, 0.0891, 0.7458], ["O", 0.6411, 0.9697, 0.7729], ["Zr", 0.7849, 0.034, 0.5589], ["O", 0.2553, 0.7714, 0.4657], ["Zr", 0.1779, 0.6174, 0.6678], ["Zr", 0.2843, 0.8475, 0.793], ["Zr", 0.3483, 0.4028, 0.8931], ["Zr", 0.912, 0.7465, 0.5657], ["Zr", 0.1962, 0.666, 0.5104], ["O", 0.7937, 0.1332, 0.5064], ["O", 0.5052, 0.7688, 0.9502], ["O", 0.8747, 0.8915, 0.4327], ["O", 0.9476, 0.1062, 0.579], ["O", 0.4343, 0.3098, 0.655], ["O", 0.9382, 0.9647, 0.8009], ["O", 0.8111, 0.4549, 0.9681], ["O", 0.9398, 0.3936, 0.882], ["O", 0.7604, 0.0739, 0.624], ["O", 0.5067, 0.0129, 0.4655], ["O", 0.6461, 0.5324, 0.5302], ["O", 0.0981, 0.2393, 0.5252], ["O", 0.2625, 0.2313, 0.9124], ["O", 0.1679, 0.4175, 0.8743], ["Nb", 0.2175, 0.3761, 0.5016], ["O", 0.8159, 0.3133, 0.446], ["O", 0.2883, 0.6776, 0.7893], ["O", 0.8053, 0.1027, 0.7445], ["O", 0.5281, 0.7049, 0.592], ["O", 0.2402, 0.904, 0.7392], ["O", 0.5399, 0.5493, 0.4508], ["O", 0.9927, 0.6538, 0.9604], ["O", 0.4732, 0.0403, 0.8922], ["O", 0.9709, 0.8891, 0.7246], ["O", 0.6288, 0.6039, 0.9827], ["O", 0.7478, 0.017, 0.9504], ["O", 0.5809, 0.7352, 0.7774], ["Zr", 0.6305, 0.1402, 0.7597], ["O", 0.0635, 0.2754, 0.6104], ["O", 0.4681, 0.5228, 0.7516], ["Zr", 0.7336, 0.4399, 0.5699], ["O", 0.6652, 0.9886, 0.8521], ["O", 0.5873, 0.7499, 0.8631], ["Zr", 0.5824, 0.6541, 0.9121], ["O", 0.3858, 0.3497, 0.9884], ["O", 0.4941, 0.2584, 0.7477], ["O", 0.1248, 0.4737, 0.7908], ["O", 0.9896, 0.6587, 0.7993], ["O", 0.7861, 0.8071, 0.8066], ["O", 0.3613, 0.3629, 0.5289], ["Zr", 0.4452, 0.3861, 0.7066], ["Nb", 0.7671, 0.4322, 0.6686], ["O", 0.8228, 0.8791, 0.5397], ["O", 0.7167, 0.236, 0.8118], ["O", 0.7797, 0.1848, 0.8807], ["Zr", 0.9527, 0.5294, 0.7516], ["O", 0.2856, 0.2123, 0.5844], ["O", 0.7517, 0.8969, 0.698], ["Zr", 0.0819, 0.2743, 0.9044], ["Zr", 0.2549, 0.5341, 0.7562], ["Zr", 0.9043, 0.545, 0.9244], ["O", 0.7679, 0.5661, 0.7589], ["O", 0.1334, 0.1392, 0.9914], ["O", 0.9496, 0.2095, 0.7905]]}, "structure_after_r2scan": {"lattice_angstrom": [[11.229, 0.0, 0.0], [0.0, 11.229, 0.0], [0.0, 0.0, 33.89]], "sites_fractional": [["Ge", 0.9757, 0.0061, 0.418], ["Ge", 0.2806, 0.2665, 0.4129], ["Ge", 0.0359, 0.4829, 0.4226], ["Ge", 0.2182, 0.7282, 0.4158], ["Ge", 0.5336, 0.0231, 0.416], ["Ge", 0.7398, 0.2467, 0.4071], ["Ge", 0.4849, 0.4829, 0.406], ["Ge", 0.7936, 0.7785, 0.4032], ["Ge", 0.3776, 0.1133, 0.3744], ["Ge", 0.3625, 0.6259, 0.3723], ["Ge", 0.8729, 0.1242, 0.3688], ["Ge", 0.8824, 0.5927, 0.3803], ["Si", 0.1388, 0.3731, 0.3721], ["Si", 0.1209, 0.8836, 0.3783], ["Si", 0.6259, 0.3786, 0.3676], ["Si", 0.6321, 0.8804, 0.3716], ["Si", 0.2469, 0.995, 0.3333], ["Si", 0.2485, 0.5, 0.3302], ["Si", 0.7498, 0.0011, 0.3293], ["Si", 0.7515, 0.5008, 0.331], ["Ge", 0.0053, 0.2534, 0.3317], ["Ge", 0.9985, 0.7505, 0.3361], ["Ge", 0.4978, 0.2463, 0.3313], ["Ge", 0.4998, 0.7515, 0.3329], ["Ge", 0.1264, 0.1236, 0.2899], ["Ge", 0.3736, 0.3764, 0.2899], ["Ge", 0.1264, 0.6236, 0.2899], ["Ge", 0.3736, 0.8764, 0.2899], ["Ge", 0.6264, 0.1236, 0.2899], ["Ge", 0.8736, 0.3764, 0.2899], ["Ge", 0.6264, 0.6236, 0.2899], ["Ge", 0.8736, 0.8764, 0.2899], ["Ge", 0.0014, 0.9986, 0.2476], ["Ge", 0.2486, 0.2514, 0.2476], ["Ge", 0.0014, 0.4986, 0.2476], ["Ge", 0.2486, 0.7514, 0.2476], ["Ge", 0.5014, 0.9986, 0.2476], ["Ge", 0.7486, 0.2514, 0.2476], ["Ge", 0.5014, 0.4986, 0.2476], ["Ge", 0.7486, 0.7514, 0.2476], ["Ge", 0.3736, 0.1236, 0.2062], ["Ge", 0.3736, 0.6236, 0.2062], ["Ge", 0.8736, 0.1236, 0.2062], ["Ge", 0.8736, 0.6236, 0.2062], ["Si", 0.1264, 0.3764, 0.2062], ["Si", 0.1264, 0.8764, 0.2062], ["Si", 0.6264, 0.3764, 0.2062], ["Si", 0.6264, 0.8764, 0.2062], ["Si", 0.2486, 0.9986, 0.1657], ["Si", 0.2486, 0.4986, 0.1657], ["Si", 0.7486, 0.9986, 0.1657], ["Si", 0.7486, 0.4986, 0.1657], ["Ge", 0.0014, 0.2514, 0.1657], ["Ge", 0.0014, 0.7514, 0.1657], ["Ge", 0.5014, 0.2514, 0.1657], ["Ge", 0.5014, 0.7514, 0.1657], ["Ge", 0.1264, 0.1236, 0.1243], ["Ge", 0.3736, 0.3764, 0.1243], ["Ge", 0.1264, 0.6236, 0.1243], ["Ge", 0.3736, 0.8764, 0.1243], ["Ge", 0.6264, 0.1236, 0.1243], ["Ge", 0.8736, 0.3764, 0.1243], ["Ge", 0.6264, 0.6236, 0.1243], ["Ge", 0.8736, 0.8764, 0.1243], ["Ge", 0.0022, 0.9981, 0.0791], ["Ge", 0.246, 0.2552, 0.0838], ["Ge", 0.0022, 0.5005, 0.0819], ["Ge", 0.2492, 0.7494, 0.0786], ["Ge", 0.5036, 0.9948, 0.0821], ["Ge", 0.7508, 0.2489, 0.0814], ["Ge", 0.4989, 0.4998, 0.0809], ["Ge", 0.7462, 0.7551, 0.0829], ["Ge", 0.3641, 0.1155, 0.0462], ["Ge", 0.3693, 0.616, 0.0352], ["Ge", 0.8709, 0.1253, 0.0369], ["Ge", 0.8638, 0.6198, 0.0437], ["Si", 0.1367, 0.3874, 0.0405], ["Si", 0.1288, 0.8746, 0.0349], ["Si", 0.6304, 0.3763, 0.0413], ["Si", 0.6311, 0.8798, 0.0382], ["Si", 0.2259, 0.0352, 0.9996], ["Si", 0.2811, 0.4612, 0.9921], ["Si", 0.7773, 0.9741, 0.9965], ["Si", 0.7278, 0.5177, 0.0009], ["Ge", 0.0212, 0.2514, 0.0036], ["Ge", 0.9744, 0.7534, 0.0014], ["Ge", 0.4849, 0.2523, 0.0099], ["Ge", 0.5228, 0.731, 0.0006], ["O", 0.4658, 0.2821, 0.8938], ["O", 0.7995, 0.2974, 0.6818], ["O", 0.0931, 0.8152, 0.6661], ["O", 0.9847, 0.1017, 0.4579], ["O", 0.7438, 0.8387, 0.5999], ["O", 0.1288, 0.0196, 0.6367], ["Zr", 0.9228, 0.2271, 0.7246], ["Nb", 0.0762, 0.9708, 0.6918], ["Zr", 0.0227, 0.5312, 0.8389], ["O", 0.7289, 0.6411, 0.9068], ["O", 0.2762, 0.371, 0.7473], ["O", 0.8191, 0.3788, 0.6153], ["O", 0.5539, 0.294, 0.4988], ["Zr", 0.1488, 0.8597, 0.6046], ["O", 0.0763, 0.6166, 0.721], ["O", 0.348, 0.384, 0.8299], ["O", 0.8587, 0.5686, 0.565], ["Zr", 0.7943, 0.945, 0.7526], ["O", 0.5084, 0.1712, 0.9647], ["Nb", 0.3447, 0.2786, 0.7896], ["O", 0.2538, 0.4872, 0.9467], ["O", 0.4133, 0.9182, 0.8059], ["Nb", 0.5719, 0.8736, 0.8142], ["O", 0.0245, 0.7002, 0.5097], ["O", 0.6054, 0.6969, 0.6872], ["Zr", 0.5774, 0.1668, 0.8576], ["O", 0.5669, 0.3417, 0.5852], ["O", 0.3415, 0.4952, 0.6026], ["O", 0.272, 0.5311, 0.6896], ["O", 0.9985, 0.2063, 0.8527], ["O", 0.2272, 0.7467, 0.5555], ["O", 0.2581, 0.7175, 0.627], ["O", 0.5954, 0.4536, 0.6934], ["O", 0.8743, 0.8718, 0.9875], ["O", 0.9666, 0.3933, 0.7338], ["O", 0.854, 0.3502, 0.5393], ["Nb", 0.3509, 0.6481, 0.5811], ["O", 0.4814, 0.1726, 0.8077], ["Nb", 0.1121, 0.1394, 0.5775], ["O", 0.2978, 0.0294, 0.958], ["O", 0.0287, 0.3962, 0.4663], ["O", 0.9603, 0.1218, 0.6751], ["Zr", 0.4768, 0.4577, 0.4995], ["O", 0.1068, 0.622, 0.4348], ["Zr", 0.8755, 0.2029, 0.6297], ["O", 0.9637, 0.6692, 0.8715], ["O", 0.6799, 0.5576, 0.6207], ["O", 0.3674, 0.5943, 0.5285], ["O", 0.4069, 0.3557, 0.425], ["O", 0.2322, 0.1601, 0.8002], ["Zr", 0.6281, 0.7426, 0.628], ["O", 0.2278, 0.2412, 0.4611], ["O", 0.5348, 0.9026, 0.6432], ["O", 0.0152, 0.3283, 0.9578], ["O", 0.1468, 0.989, 0.5606], ["O", 0.0529, 0.5352, 0.6241], ["Zr", 0.6033, 0.127, 0.4979], ["O", 0.8473, 0.5531, 0.688], ["O", 0.557, 0.1167, 0.7006], ["Nb", 0.6308, 0.0148, 0.6651], ["Zr", 0.9104, 0.2394, 0.492], ["O", 0.9736, 0.1204, 0.9236], ["Nb", 0.8496, 0.2979, 0.8319], ["O", 0.8791, 0.4503, 0.8098], ["O", 0.6425, 0.1379, 0.4293], ["O", 0.2605, 0.4865, 0.4742], ["Nb", 0.8388, 0.0577, 0.906], ["O", 0.6016, 0.0463, 0.5494], ["O", 0.4496, 0.5447, 0.8956], ["Zr", 0.0548, 0.1008, 0.8011], ["Zr", 0.9263, 0.8229, 0.8275], ["O", 0.1145, 0.9211, 0.8139], ["Zr", 0.3954, 0.3263, 0.5964], ["Nb", 0.3869, 0.1471, 0.9266], ["Zr", 0.9893, 0.4404, 0.5782], ["O", 0.9967, 0.7972, 0.5915], ["O", 0.8816, 0.9243, 0.8782], ["O", 0.1197, 0.4792, 0.5384], ["Nb", 0.5875, 0.6288, 0.7364], ["O", 0.0603, 0.1162, 0.7424], ["O", 0.6175, 0.9907, 0.7687], ["Zr", 0.7653, 0.9969, 0.5642], ["O", 0.2676, 0.7612, 0.4632], ["Zr", 0.1383, 0.6272, 0.6633], ["Zr", 0.2558, 0.8846, 0.7795], ["Zr", 0.3299, 0.417, 0.8926], ["Zr", 0.901, 0.7378, 0.5477], ["Zr", 0.1924, 0.651, 0.5031], ["O", 0.7815, 0.1252, 0.5091], ["O", 0.4947, 0.7734, 0.9514], ["O", 0.8812, 0.8773, 0.4301], ["O", 0.9208, 0.0916, 0.5827], ["O", 0.3982, 0.3084, 0.6546], ["O", 0.9112, 0.9891, 0.7973], ["O", 0.8027, 0.4729, 0.9637], ["O", 0.9217, 0.4155, 0.8825], ["O", 0.7234, 0.0934, 0.6252], ["O", 0.5043, 0.0023, 0.4657], ["O", 0.6087, 0.5289, 0.5289], ["O", 0.0799, 0.2339, 0.5291], ["O", 0.2434, 0.2449, 0.9119], ["O", 0.1498, 0.4381, 0.8752], ["Nb", 0.1983, 0.3587, 0.5019], ["O", 0.8104, 0.3066, 0.4483], ["O", 0.2634, 0.7164, 0.775], ["O", 0.777, 0.1286, 0.7415], ["O", 0.497, 0.7159, 0.5902], ["O", 0.2109, 0.9429, 0.7251], ["O", 0.5329, 0.5413, 0.4506], ["O", 0.9801, 0.6718, 0.957], ["O", 0.4526, 0.0553, 0.8898], ["O", 0.9473, 0.9108, 0.7199], ["O", 0.6248, 0.611, 0.9863], ["O", 0.7436, 0.0239, 0.9522], ["O", 0.561, 0.7561, 0.7697], ["Zr", 0.6044, 0.1638, 0.7572], ["O", 0.0297, 0.2794, 0.6078], ["O", 0.4379, 0.5507, 0.7439], ["Zr", 0.7085, 0.4424, 0.5659], ["O", 0.635, 0.0039, 0.8462], ["O", 0.5524, 0.7701, 0.857], ["Zr", 0.5571, 0.6775, 0.9065], ["O", 0.3771, 0.3525, 0.9894], ["O", 0.4761, 0.2906, 0.7468], ["O", 0.119, 0.5, 0.7917], ["O", 0.9634, 0.6751, 0.7955], ["O", 0.7634, 0.8274, 0.801], ["O", 0.3389, 0.3481, 0.5323], ["Zr", 0.4145, 0.403, 0.7022], ["Nb", 0.7425, 0.4566, 0.6639], ["O", 0.8146, 0.8756, 0.526], ["O", 0.6943, 0.2596, 0.8125], ["O", 0.7623, 0.191, 0.8797], ["Zr", 0.9192, 0.5526, 0.749], ["O", 0.2614, 0.1974, 0.5883], ["O", 0.7251, 0.9196, 0.6952], ["Zr", 0.0635, 0.2918, 0.9038], ["Zr", 0.2297, 0.5585, 0.7507], ["Zr", 0.8816, 0.5746, 0.9204], ["O", 0.7339, 0.5741, 0.755], ["O", 0.1228, 0.1321, 0.9932], ["O", 0.9196, 0.2311, 0.788]]}, "definitions": "The barrier for holes is the channel's valence edge less the insulator's, and that for electrons is the insulator's conduction edge less the channel's. By our own rule, the glass's valence edge passes over one filled level for every 20 anions, which in oxides usually puts it 0.2 to 0.7 eV under the highest, and with nitrogen can put it further. Its conduction edge passes over up to as many empty levels that are spread over fewer than ten atoms.", "run_times": ["r²SCAN and HSE06 on the channel's crystal in our DFT code (8 atoms): 227 s on 16 vCPUs (AMD EPYC).", "melt, quench and vibrations of the glass with PET-MAD, 6 runs (104 atoms): 1,535 to 2,185 s each on 4 vCPUs (AMD EPYC).", "r²SCAN relaxation of the glass in our DFT code, 6 runs (104 atoms): 171 to 678 s each on 16 vCPUs (AMD EPYC, Intel Xeon).", "levels of the glass in our DFT code, once with HSE06 and twice with dielectric-dependent PBE0, 6 runs (104 atoms): 225 to 460 s each on 16 vCPUs (AMD EPYC, Intel Xeon).", "melt and quench of the insulator on the channel with PET-MAD, 10 runs (230 atoms): 650 to 1,394 s each on 16 vCPUs (AMD EPYC, Intel Xeon).", "r²SCAN relaxation of the stack in our DFT code, 10 runs (230 atoms): 234 to 613 s each on 16 vCPUs (AMD EPYC, Intel Xeon)."]}